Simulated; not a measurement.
{"material": "amorphous SiO₂/largely crystalline HfO₂ with an oxide layer of 50% Cs and 50% Te", "family": "dipole layers between amorphous silica and largely crystalline hafnia", "design": {"dopant": "Te", "codopant": "Cs", "share": 50}, "added_cations_1e14_per_cm2": {"Cs": 3.63, "Te": 3.63}, "method": "Learned potentials made this structure. NEP89 quenched the two films, and PET-MAD relaxed them, and then, with every mass set to 25 u, melted the middle of the stack at 5000 K, held it at 3200 K for 4.5 ps, cooled it to 1400 K in 9 ps and then to 100 K, and relaxed it. r²SCAN at 500 eV (PAW, Γ point, dipole correction) then relaxed it for up to 12 steps, towards 0.12 eV/Å. Atoms tagged 0 stayed where the potentials put them, and those tagged 2 moved as one body. The undoped stacks' and crystalline oxides' values were calculated beforehand in the DFT code, with the same PAW files. A threshold shift is the vacuum step of a blank, which is the same stack with a layer of HfO₂, less this stack's.", "check_against_measurements": "This method missed its check: for six elements, differences between mean shifts were 0.32 V off, where 0.25 was allowed and predicting no change gives 0.44. That supports a large change's direction, and not its size. The other quantities are unchecked. No measured shift was compared for Cs. No measured shift was compared for Te.", "limits": "There is no silicon channel, gate metal or fixed charge, and the layer was put at the interface by hand. The potentials have no explicit long-range electrostatics. PET-MAD's energies favour large dipoles more than r²SCAN's do, so it probably exaggerates differences between layers. The slab's free faces can set its gap. The melt's height is fixed by an assumed volume for each oxide, which the added thickness mostly repeats.", "note": "This is one small glass. Its step scatters from glass to glass by 0.6 to 1.2 V, depending on the layer, so only the mean of many is a prediction. A state's shares are as the DFT code divides it among the atoms, and another division would give other shares.", "zero_of_the_shifts": "The blank only adds HfO₂ to HfO₂, which should shift nothing, yet its vacuum step lies 0.26 ± 0.05 V from that of the stack with no layer, for an unknown cause. So the zero of these shifts is unsure by about that much, and those from the blank were mostly more negative than the measured ones.", "threshold_shift_of_all_cells_V": {"mean": -1.445, "standard_error": 0.093, "cells": 127, "mean_from_the_stack_with_no_layer": -1.183}, "r2SCAN": {"vacuum_step_hafnia_less_silica_eV": 0.573, "slab_gap_eV": 3.232, "highest_filled_state_shares": {"Si": 0.0, "O": 0.95, "Hf": 0.04, "Te": 0.0, "Cs": 0.0}, "lowest_empty_state_shares": {"Si": 0.0, "O": 0.43, "Hf": 0.06, "Te": 0.5, "Cs": 0.01}, "threshold_shift_V": -2.117, "largest_force_left_eV_per_angstrom": 0.07, "dopants": {"Cs": {"effective_coordination_number": 5.23, "oxygen_bond_angstrom": 3.105, "share_of_its_oxygens_on_Si": 0.44, "share_of_its_oxygens_on_Hf": 0.44}, "Te": {"effective_coordination_number": 3.43, "oxygen_bond_angstrom": 1.926, "share_of_its_oxygens_on_Si": 0.08, "share_of_its_oxygens_on_Hf": 0.69}}, "Si_O_Si_bridges": 47, "oxygens_on_one_Si": 2, "O_O_bonds": 0}, "structure_from_the_learned_potentials": {"cell_angstrom": [10.5, 10.5, 30.0], "elements": "Si O Si Si Si O O O O Si O O Si O O O O O Si O O Si O O Si Si O Si O Si O O O O Si O O Si O Si O O O Si Si O Si Si Si O Si O O O Si O O O O O O O O Si O O O O O Si O O Hf O Hf O O O O O O Hf O O O Hf Hf O Hf O O Hf Hf Hf O O Hf O Hf O O Hf Hf Hf O Hf O O O Hf O O Hf Hf Hf O O O O O O Hf O O Hf O O O O O O O O O O Hf O O Hf Hf O O O O O Te O O Cs O O O O Te O Te Cs Cs Te O O Cs", "tags": "000010011100010000011100110110011101101110000110110000111001101111001000221212122212212122222111211121122122221122122121122111222221111112111111111111111111111111", "positions_angstrom": [[8.664, 9.329, 6.13], [10.185, 8.838, 6.07], [7.684, 6.596, 5.984], [7.259, 2.282, 8.41], [7.82, 8.886, 11.497], [2.057, 10.131, 6.052], [5.978, 1.662, 7.616], [2.6, 5.707, 11.266], [4.359, 7.622, 11.831], [2.824, 2.367, 8.987], [9.453, 3.037, 5.137], [3.985, 9.291, 7.527], [4.941, 5.082, 6.157], [10.166, 10.463, 9.39], [10.035, 4.465, 7.386], [1.264, 8.725, 8.115], [8.048, 9.364, 7.651], [1.68, 3.224, 8.183], [7.469, 8.053, 8.45], [3.817, 10.331, 12.184], [3.552, 7.35, 9.394], [2.482, 0.486, 11.435], [6.226, 5.941, 5.64], [8.746, 0.332, 5.52], [5.242, 4.414, 9.098], [3.886, 6.499, 10.738], [8.416, 2.32, 7.294], [9.178, 0.816, 10.363], [4.134, 3.27, 9.201], [5.539, 1.998, 6.07], [4.389, 0.881, 5.8], [0.09, 6.033, 12.139], [0.097, 8.073, 10.48], [7.859, 1.419, 9.633], [3.386, 0.126, 6.841], [2.621, 1.798, 10.489], [0.518, 4.926, 9.838], [2.026, 5.938, 6.004], [8.588, 10.304, 11.495], [4.826, 9.181, 11.611], [6.725, 3.704, 9.07], [6.88, 1.986, 5.147], [7.811, 8.13, 5.382], [4.512, 8.522, 8.828], [0.859, 4.606, 8.3], [9.963, 2.007, 11.098], [0.366, 2.267, 12.489], [1.22, 8.806, 6.494], [1.12, 5.051, 11.344], [5.092, 5.427, 10.386], [9.922, 4.499, 5.757], [8.8, 5.603, 5.362], [1.813, 5.718, 7.605], [5.887, 7.891, 8.309], [10.338, 7.637, 12.04], [1.186, 3.651, 12.106], [6.364, 9.177, 12.195], [4.932, 5.23, 7.76], [3.539, 5.602, 5.538], [1.995, 9.793, 10.447], [1.438, 0.996, 12.561], [0.9, 5.006, 5.241], [4.909, 9.53, 10.033], [0.755, 9.252, 9.563], [7.754, 8.204, 10.029], [8.729, 7.863, 12.381], [4.967, 3.49, 5.846], [1.839, 7.519, 5.751], [0.786, 8.462, 13.032], [8.409, 1.913, 5.723], [7.998, 6.759, 7.598], [3.024, 1.074, 8.084], [6.211, 5.276, 23.337], [7.322, 3.526, 23.047], [4.536, 10.474, 20.784], [10.044, 0.023, 22.849], [0.632, 3.511, 19.131], [7.653, 1.777, 24.861], [8.682, 1.779, 20.966], [4.844, 1.773, 24.813], [10.043, 3.519, 22.845], [3.546, 0.023, 24.436], [3.401, 5.323, 20.991], [2.074, 0.022, 23.044], [7.324, 0.028, 23.048], [1.876, 8.694, 19.517], [0.959, 1.773, 23.326], [8.424, 3.568, 19.202], [0.961, 8.773, 23.329], [2.402, 8.774, 24.859], [2.402, 1.776, 24.852], [8.799, 3.523, 24.434], [0.961, 5.272, 23.327], [9.801, 3.524, 20.726], [8.661, 5.323, 20.962], [0.846, 10.498, 19.258], [6.212, 8.777, 23.335], [1.917, 5.416, 17.359], [9.741, 7.055, 20.729], [8.67, 8.787, 20.9], [4.795, 0.026, 22.853], [4.527, 7.008, 20.734], [1.918, 5.22, 19.532], [8.798, 0.025, 24.436], [7.655, 5.274, 24.863], [1.935, 1.894, 19.359], [10.096, 1.774, 24.806], [4.845, 5.275, 24.812], [2.073, 7.023, 23.045], [6.208, 1.776, 23.336], [5.473, 0.781, 19.05], [3.133, 3.591, 19.255], [3.547, 7.022, 24.437], [3.544, 3.523, 24.436], [9.777, 0.037, 20.689], [10.042, 7.022, 22.845], [4.845, 8.773, 24.809], [0.686, 7.012, 19.34], [2.402, 5.273, 24.858], [1.905, 8.431, 17.27], [5.94, 1.751, 21.208], [8.801, 7.024, 24.437], [7.655, 8.78, 24.863], [0.684, 1.808, 21.152], [4.53, 3.514, 20.739], [5.923, 5.265, 21.219], [4.794, 7.024, 22.852], [10.097, 5.271, 24.802], [4.794, 3.523, 22.854], [2.074, 3.525, 23.041], [10.097, 8.768, 24.805], [7.028, 5.097, 17.362], [0.654, 8.79, 21.201], [3.317, 8.724, 21.049], [3.353, 1.612, 20.79], [7.197, 8.672, 19.342], [0.686, 5.195, 21.188], [7.323, 7.027, 23.052], [7.244, 1.896, 19.464], [7.193, 5.298, 19.496], [3.02, 1.264, 17.76], [5.956, 8.901, 21.038], [6.173, 9.214, 17.628], [7.074, 2.135, 17.288], [8.219, 0.056, 19.173], [2.97, 6.88, 16.91], [6.807, 3.723, 14.952], [5.899, 6.958, 19.298], [9.905, 4.252, 16.332], [9.96, 2.43, 13.748], [8.394, 7.05, 19.053], [3.752, 9.581, 18.928], [5.884, 3.601, 19.29], [1.043, 8.716, 15.017], [9.838, 8.272, 15.465], [4.592, 0.051, 17.506], [7.094, 7.305, 15.516], [8.193, 0.602, 15.067], [6.059, 3.621, 16.652], [2.019, 7.049, 15.092], [3.187, 6.931, 19.039], [7.814, 4.216, 12.298]]}, "structure_after_r2SCAN": {"cell_angstrom": [10.5, 10.5, 30.0], "elements": "Si O Si Si Si O O O O Si O O Si O O O O O Si O O Si O O Si Si O Si O Si O O O O Si O O Si O Si O O O Si Si O Si Si Si O Si O O O Si O O O O O O O O Si O O O O O Si O O Hf O Hf O O O O O O Hf O O O Hf Hf O Hf O O Hf Hf Hf O O Hf O Hf O O Hf Hf Hf O Hf O O O Hf O O Hf Hf Hf O O O O O O Hf O O Hf O O O O O O O O O O Hf O O Hf Hf O O O O O Te O O Cs O O O O Te O Te Cs Cs Te O O Cs", "tags": "000010011100010000011100110110011101101110000110110000111001101111001000221212122212212122222111211121122122221122122121122111222221111112111111111111111111111111", "positions_angstrom": [[8.664, 9.329, 6.13], [10.185, 8.838, 6.07], [7.684, 6.596, 5.984], [7.259, 2.282, 8.41], [7.808, 8.876, 11.494], [2.057, 10.131, 6.052], [5.978, 1.662, 7.616], [2.595, 5.68, 11.236], [4.323, 7.625, 11.812], [2.82, 2.363, 8.996], [9.453, 3.037, 5.137], [3.985, 9.291, 7.527], [4.941, 5.082, 6.157], [10.151, 10.459, 9.363], [10.035, 4.465, 7.386], [1.264, 8.725, 8.115], [8.048, 9.364, 7.651], [1.68, 3.224, 8.183], [7.469, 8.053, 8.45], [3.799, 10.326, 12.183], [3.547, 7.346, 9.374], [2.457, 0.475, 11.443], [6.226, 5.941, 5.64], [8.746, 0.332, 5.52], [5.237, 4.413, 9.101], [3.868, 6.496, 10.726], [8.416, 2.32, 7.294], [9.173, 0.804, 10.356], [4.133, 3.265, 9.194], [5.539, 1.998, 6.07], [4.389, 0.881, 5.8], [0.091, 6.037, 12.126], [0.051, 8.034, 10.406], [7.854, 1.415, 9.622], [3.386, 0.126, 6.841], [2.624, 1.781, 10.486], [0.508, 4.928, 9.828], [2.026, 5.938, 6.004], [8.579, 10.286, 11.468], [4.805, 9.179, 11.606], [6.722, 3.709, 9.044], [6.88, 1.986, 5.147], [7.811, 8.13, 5.382], [4.512, 8.522, 8.828], [0.859, 4.606, 8.3], [9.969, 1.988, 11.078], [0.34, 2.265, 12.488], [1.22, 8.806, 6.494], [1.107, 5.044, 11.341], [5.085, 5.435, 10.373], [9.922, 4.499, 5.757], [8.8, 5.603, 5.362], [1.813, 5.718, 7.605], [5.887, 7.891, 8.309], [10.323, 7.636, 11.987], [1.173, 3.638, 12.082], [6.344, 9.158, 12.171], [4.932, 5.23, 7.76], [3.539, 5.602, 5.538], [1.963, 9.79, 10.447], [1.426, 1.006, 12.562], [0.9, 5.006, 5.241], [4.885, 9.536, 10.027], [0.73, 9.242, 9.559], [7.736, 8.199, 10.021], [8.717, 7.839, 12.348], [4.967, 3.49, 5.846], [1.839, 7.519, 5.751], [0.792, 8.528, 12.871], [8.409, 1.913, 5.723], [7.998, 6.759, 7.598], [3.024, 1.074, 8.084], [6.089, 5.553, 23.029], [7.201, 3.803, 22.738], [4.406, 10.732, 20.488], [9.922, 0.301, 22.541], [0.522, 3.786, 18.813], [7.531, 2.054, 24.552], [8.557, 2.047, 20.667], [4.722, 2.051, 24.504], [9.921, 3.796, 22.537], [3.425, 0.3, 24.128], [3.276, 5.598, 20.691], [1.953, 0.3, 22.736], [7.202, 0.305, 22.739], [1.768, 8.969, 19.206], [0.837, 2.05, 23.018], [8.308, 3.831, 18.894], [0.839, 9.05, 23.02], [2.28, 9.052, 24.55], [2.28, 2.053, 24.544], [8.677, 3.801, 24.126], [0.839, 5.549, 23.019], [9.685, 3.792, 20.418], [8.544, 5.597, 20.65], [0.724, 10.765, 18.905], [6.09, 9.055, 23.027], [1.935, 5.66, 17.052], [9.634, 7.327, 20.418], [8.549, 9.063, 20.59], [4.673, 0.303, 22.544], [4.423, 7.278, 20.448], [1.812, 5.479, 19.24], [8.676, 0.303, 24.127], [7.533, 5.552, 24.555], [1.831, 2.167, 19.049], [9.974, 2.052, 24.497], [4.723, 5.552, 24.503], [1.951, 7.3, 22.737], [6.086, 2.054, 23.028], [5.36, 1.042, 18.756], [3.028, 3.851, 18.962], [3.425, 7.3, 24.129], [3.423, 3.8, 24.128], [9.666, 0.314, 20.383], [9.92, 7.3, 22.537], [4.723, 9.05, 24.5], [0.59, 7.285, 19.023], [2.28, 5.55, 24.549], [1.922, 8.635, 16.938], [5.815, 2.041, 20.9], [8.679, 7.301, 24.128], [7.533, 9.057, 24.554], [0.564, 2.073, 20.82], [4.416, 3.78, 20.443], [5.798, 5.544, 20.902], [4.672, 7.301, 22.544], [9.975, 5.549, 24.494], [4.672, 3.801, 22.545], [1.952, 3.802, 22.732], [9.975, 9.046, 24.496], [6.901, 5.363, 17.082], [0.534, 9.078, 20.873], [3.184, 8.996, 20.747], [3.23, 1.862, 20.476], [7.082, 8.933, 19.058], [0.562, 5.471, 20.87], [7.201, 7.304, 22.744], [7.114, 2.175, 19.18], [7.079, 5.57, 19.199], [2.929, 1.519, 17.46], [5.831, 9.172, 20.733], [6.114, 9.504, 17.312], [6.904, 2.401, 16.985], [8.131, 0.339, 18.846], [3.049, 7.087, 16.692], [6.671, 4.089, 14.694], [5.783, 7.24, 18.99], [9.853, 4.683, 16.034], [9.932, 2.445, 13.735], [8.287, 7.327, 18.741], [3.669, 9.82, 18.61], [5.765, 3.877, 18.987], [1.083, 8.816, 14.856], [9.958, 8.154, 15.319], [4.502, 0.318, 17.21], [7.065, 7.564, 15.283], [8.866, 0.653, 15.865], [5.923, 3.905, 16.368], [2.23, 7.28, 14.813], [3.093, 7.203, 18.755], [7.78, 4.118, 12.238]]}, "run_times": ["melt and quench of 2 cells with the learned potential PET-MAD, 64 runs (162 atoms): 2,031 to 5,428 s each on 4 vCPUs (AMD EPYC, Intel Xeon).", "r²SCAN relaxation, 127 runs (162 atoms): 138 to 1,164 s each on 16 vCPUs (AMD EPYC, Intel Xeon).", "HSE06 single point, 4 runs (162 atoms): 661 to 1,314 s each on 16 vCPUs (AMD EPYC, Intel Xeon)."]}